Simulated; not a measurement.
{"property": "adsorption energy", "adsorbate": "ClF3", "adsorbate_name": "chlorine trifluoride", "adsorbate_formula": "ClF3", "surface": "TiN(111), with a full layer of NH in the places of the next N", "series": ["Adsorption of fluorinating gases on TiN(111), with a full layer of NH in the places of the next N, changing the gas", "Adsorption of the compounds MF3 on TiN(111), with a full layer of NH in the places of the next N, changing the central atom M", "Adsorption of ClF3 on NHx-ended nitrides, changing the nitride", "Adsorption of ClF3 on TiN(111), changing how the surface is ended"], "definition": "The energy of the slab with one adsorbate, less those of the relaxed clean slab and the free adsorbate, so that a negative one means binding. It has no zero-point, thermal or spin–orbit term.", "method": "Plane-wave PAW DFT, with a dipole correction and Gaussian smearing of 0.2 eV, extrapolated to none. r²SCAN+rVV10 relaxed the slabs at a cutoff of 570 eV with a shifted 2×2 mesh, and their energies are single points with a shifted 3×3 mesh. rev-vdW-DF2 and vdW-DF2 each relaxed the lowest structure and its references again, with no search of its own (so a looser form may be lower in it) and with the slab scaled to its own lattice, at 510 eV (570 for vdW-DF2). The free adsorbate is in a box, at Γ with 0.01 eV of smearing. The DFT code's cutoffs are the middle of a smooth edge, and its single points have its search for lower electronic states. The slab's runs have no spin.", "slab": "The slab was cut from the bulk crystal, with 7 atomic layers, of which 4 are Ti. The lowest 3 are held at the bulk's places. A held layer of O covers its back. Its cell has 48 Ti, 48 N, 12 H and 12 O, and one adsorbate on one side, which is 1.08 per nm².", "search": "The learned potential PET-MAD with D3 and another learned potential proposed poses from 208 starts and 48 further moves. DFT took a few steps in 9 trials, and went on to relax 4. The search was for the whole molecule, and didn't look for its reactions, whose products may lie much lower. Starts were put in contact, so a barrier may lie between the gas and a structure here.", "known_errors": "This sort of face wasn't checked against measurements. On others r²SCAN+rVV10 mostly bound small adsorbates too strongly, with mean errors of 23% for atoms, radicals and CO on bare metals, 31% for other molecules there and 41% on bare conducting compounds. Against the RPA on its own structures, on Cu, Ru, Mo and TiN, r²SCAN+rVV10 bound molecules more strongly by 0.42 eV on average (44%, in 38 cases), and atoms and radicals by 0.45 eV (12%, in 17). rev-vdW-DF2 did so by 21% and 13%. In 70 random cases, two searches that were at least as thorough as this one differed by over 0.05 eV in five (by up to 1.2 eV, or about 50%), and in a sixth only one of them found a minimum with the molecule whole. So a lower structure is missed in a few per cent or more. In 25 cases, 1.3 to 2 times the area moved the energy by 0.02 eV on average (1%), and 0.19 at most. On ten metallic faces two more held layers moved CO's and O's energies by 0.06 eV on average (2%), and by 0.13 at most.", "notes": ["The full, ordered layer is an idealised ending."], "outcome": "No start stayed whole when DFT relaxed it, even one that began with no bond to the surface, so there is no value for the whole adsorbate. The rest is for the lowest product of those starts or of the same at other sites, which needn't be the lowest that there is.", "energy_of_that_product_eV": {"r²SCAN+rVV10": -6.1, "rev-vdW-DF2": -5.42, "vdW-DF2": null}, "why_null": {"vdW-DF2": "It didn't keep this form in that functional. It is split into Cl (bonded to the surface's Ti), 2 × F (bonded to the surface's Ti) and HF (with H from the slab, with no bond to the surface). Within the adsorbate 3 Cl–F bonds opened. Within the slab 3 Ti–N and 1 N–H bonds opened."}, "agreement": "The 2 functionals agree on the sign. They span 0.68 eV, or 11% of r²SCAN+rVV10's value.", "in_r²SCAN+rVV10": {"geometry": {"about": "A bond here is a distance within 0.4 Å of the sum of two covalent radii, or 0.3 Å with H.", "binding": "It is split into ClF2 (bonded to the surface's Ti) and F (bonded to the surface's Ti). Within the adsorbate 1 Cl–F bond opened. Within the slab 3 Ti–N bonds opened.", "bonds_to_the_surface": {"adsorbate F (which had bonds to 1 Cl) to surface Ti (which had 6 N among its neighbours)": {"ang": [1.81, 1.98], "bond_index_ICOBI": [0.79, 0.42]}}, "hydrogen_bonds_ang": [{"surface N–H···F": 2.13}, {"surface N–H···Cl": 2.49}, {"surface N–H···Cl": 2.57}], "height_of_its_lowest_F_over_the_outermost_N_ang": 2.2, "its_most_changed_bonds_free_and_adsorbed_ang": {"Cl–F": [[1.713, 2.167], [1.614, 1.703]]}, "largest_move_in_the_slab_but_for_H_ang": {"Ti": 2.02}, "shortest_distance_to_its_periodic_images_ang": 6.52}, "rVV10's_term_within_the_whole_eV": -0.11, "bader_charges_e": {"net_on_the_adsorbate's_atoms": -1.48, "at_its_closest_bonds_before_and_after": {"adsorbate F (which had bonds to 1 Cl)": [-0.47, -0.68], "surface Ti (which had 6 N among its neighbours)": [2.0, 2.27]}}, "dipole_of_the_free_adsorbate_debye": 0.57, "work_function_clean_and_covered_eV": [2.49, 4.69], "d_band_centre_of_the_clean_site_from_the_fermi_level_eV": {"Ti": 1.08}, "other_relaxed_structures": [{"binding": "It is split into ClF (with no bond to the surface) and 2 × F (bonded to the surface's Ti). Within the adsorbate 2 Cl–F bonds opened. Within the slab 3 Ti–N bonds opened.", "energy_from_the_same_zero_eV": -6.06}], "structure": {"about": "In Å, from the slab's nearest atom, with z along the outward normal.", "cell_ang": [[10.347, 0.0, 0.0], [-5.174, 8.961, 0.0], [0.0, 0.0, 31.0]], "adsorbate": ["Cl -2.51 1.53 2.05", "F 0.90 0.37 1.53", "F -3.35 2.94 2.50", "F -1.50 -0.22 1.27"], "nearest_atoms_of_the_slab": ["Ti 0.00 0.00 0.00", "H -3.23 -0.06 0.03", "H 2.43 -0.06 -0.02", "H -1.14 -2.16 0.01", "H -3.39 2.84 0.03", "H -1.16 2.06 0.02", "N 1.84 -0.09 -0.85", "N -0.76 -1.65 -0.79", "N -0.80 1.54 -0.79", "N -3.35 -0.07 -0.98", "H 1.80 2.87 0.05", "N -3.35 2.91 -0.98", "H -3.40 -3.00 0.04", "Ti -2.44 -1.52 -2.05", "N 1.84 2.92 -0.96", "H -5.84 4.36 0.04", "Ti -2.46 1.39 -2.07", "H -3.35 5.88 0.05", "H -5.94 1.49 0.04", "N -1.65 -0.07 -3.28", "N 0.99 -1.61 -3.29", "N 0.99 1.46 -3.29"]}}, "as_the_other_functionals_relaxed_it": {"rev-vdW-DF2": {"lattice_longer_by_percent": 0.1, "bond_from_its_F_to_Ti_ang": 1.82}}, "orbital_levels_from_the_vacuum_eV": {"about": "An empty level within 1.2 eV of the vacuum is left out.", "r²SCAN+rVV10": {"free_adsorbate": {"highest_filled": -8.42, "lowest_empty": -4.98}}}, "runs_below": "They are those on the slab with its adsorbate, and any that ran out of memory. The references' had like inputs, and are left out with their warnings. The first steps were stopped after six on purpose, which the DFT code can call a failure.", "run_times": ["relaxations with a learned potential, and not DFT (124 atoms): 50 s on one shared H100.", "search for poses with the learned potential PET-MAD-S 1.6.0 and D3 (124 atoms): 1,809 s on 16 vCPUs (AMD EPYC).", "r²SCAN+rVV10 first steps from several poses in the DFT code, 3 runs (124 atoms): 261 to 973 s each on 8 vCPUs (AMD EPYC, Intel Xeon).", "r²SCAN+rVV10 relaxation, 4 runs (124 atoms): 627 to 1,085 s each on 8 vCPUs (AMD EPYC).", "run in the DFT code that needed more memory, 2 runs: 398 to 556 s each on 8 vCPUs (AMD EPYC).", "r²SCAN+rVV10 single point (124 atoms): 349 s on 16 vCPUs (AMD EPYC).", "r²SCAN+rVV10 single point (124 atoms): 445 s on 8 vCPUs (AMD EPYC).", "rev-vdW-DF2 relaxation (124 atoms): 164 s on 8 vCPUs (AMD EPYC).", "rev-vdW-DF2 single point (124 atoms): 110 s on 8 vCPUs (AMD EPYC).", "vdW-DF2 relaxation (124 atoms): 975 s on 8 vCPUs (AMD EPYC).", "vdW-DF2 single point (124 atoms): 63 s on 16 vCPUs (AMD EPYC)."]}